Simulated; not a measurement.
{"material": "amorphous Hf₈₅Y₁₅ oxide", "family": "amorphous high-κ oxides", "design": {"base": "Hf", "second": "Y", "second_percent": 15, "third": null, "third_percent": 0, "fourth": null, "fourth_percent": 0, "nitrogen": 0}, "nominal_atomic_percent": {"Hf": 29.06, "O": 65.81, "Y": 5.13}, "method": "One cell of this glass, which learned potentials quenched from the melt and DFT then relaxed. One cell's values scatter about the glass's. Springs kept the hot anions from pairing. So fast a quench leaves more disorder than a real glass has, and the composition may really crystallise or unmix. VASP then calculated the cells in r²SCAN+rVV10 at one k-point, without spin. A cell counts as relaxed if no force is over 0.15 eV/Å. A learned potential proposes how the ions follow a strain or a field, and directions in which it slides are pinned. That can leave one cell's modulus a fifth too high. The moduli are Voigt's averages, an upper bound. Neighbours are counted within 1.32 times the cation's usual distance to its three nearest anions, and their means are over the cations. The mean bond length averages each kind of bond's median. The formation energy is from the elements' crystals and molecules, whose runs had their own cutoff and k-meshes, with no correction. The electrons' responses are plain r²SCAN's. The spectrum is of independent electrons on a finer mesh, with the empty bands raised by HSE06's shift. Tauc's line is fitted where α is 30,000 to 200,000 per cm, and no gap is given where it ends well below the cells' lowest transitions. The index is at 633 nm, from ε∞ in a finite field, with that spectrum's dispersion.", "check_against_measurements": {"summary": "Against measurements on dense films and bulk glasses of oxides and oxynitrides, this method's mean error, and its root-mean-square error in a change, were: density 1% low and 5% (45 cases); Young's modulus 18% low and 21% (29 cases); index 1% high and 3% (34 cases); dielectric constant κ 3% low and 37% (76 cases); Tauc gap 13% low and 23% (31 cases, and 1 with no value). Over amorphous materials of all sorts, they were 1% high and 2% for 50 bond lengths, and 1% high and 13% for 53 coordination numbers. No formation energy or thermal conductivity was compared.", "properties": {"density": {"bar": "met", "least_change_taken_as_resolved": "12%"}, "Young's modulus": {"bar": "missed, with an error in a change of 21% (23% among films), against a bar of 11% and 64% for predicting no change", "least_change_taken_as_resolved": "26%"}, "refractive index": {"bar": "missed, with an error in a change of 4.1% among films, against a bar of 3.5% and 19% for predicting no change", "least_change_taken_as_resolved": "7%"}, "dielectric constant κ": {"bar": "missed, with an error in a change of 37% (45% among films), against a bar of 15% and 90% for predicting no change", "least_change_taken_as_resolved": "57%"}, "Tauc gap": {"bar": "missed, with an error in a change of 23%, against a bar of 9% and 39% for predicting no change", "least_change_taken_as_resolved": "26%"}, "mean bond length": {"bar": "missed, with an error in a change of 2.7% among films, against a bar of 2% and 22% for predicting no change", "least_change_taken_as_resolved": "4%"}, "mean coordination number": {"bar": "missed, with an error in a change of 13% (15% among films), against a bar of 10% and 69% for predicting no change", "least_change_taken_as_resolved": "17%"}}}, "atoms_in_the_cell": {"Hf": 29, "O": 67, "Y": 6}, "density_g_per_cm3": 8.928, "youngs_modulus_gpa": 130.825, "mean_coordination": 6.486, "mean_bond_length_angstrom": 2.144, "formation_energy_ev_per_atom": -3.768, "static_dielectric_constant": 19.654, "refractive_index": 2.089, "tauc_gap_ev": 5.647, "bulk_modulus_gpa": 141.792, "shear_modulus_gpa": 48.59, "electronic_dielectric_constant": 4.238, "hse06_gap_between_levels_at_gamma_ev": 5.396, "failures": [], "structure_from_the_learned_potential": {"cubic_cell_side_angstrom": 10.852, "positions_angstrom": {"Hf": [[4.093, 9.192, 1.957], [6.486, 7.114, 1.403], [7.066, 2.11, 2.658], [4.321, 1.417, 0.917], [6.467, 7.66, 7.427], [2.31, 3.382, 6.31], [2.859, 1.245, 8.616], [10.094, 3.784, 1.536], [6.347, 10.175, 4.011], [0.208, 6.282, 6.941], [3.633, 9.435, 7.08], [3.748, 6.693, 4.938], [1.343, 9.196, 3.764], [3.511, 7.387, 9.869], [0.699, 9.082, 9.185], [9.581, 0.427, 3.842], [9.615, 3.356, 5.261], [0.753, 5.678, 3.911], [5.476, 3.916, 4.891], [8.204, 6.166, 4.533], [1.576, 4.531, 9.523], [0.651, 6.88, 0.804], [0.89, 0.257, 6.313], [6.295, 4.019, 0.383], [4.81, 4.397, 8.117], [9.038, 9.142, 6.634], [7.771, 4.103, 7.629], [3.547, 1.088, 4.247], [8.976, 6.329, 9.854]], "O": [[1.712, 6.623, 5.603], [7.889, 6.766, 2.752], [2.257, 5.742, 0.243], [2.528, 8.128, 8.277], [10.484, 9.745, 5.109], [3.26, 8.267, 3.684], [7.554, 4.313, 5.292], [5.539, 3.399, 2.864], [2.659, 1.218, 10.542], [3.591, 5.604, 9.073], [5.298, 5.439, 1.399], [7.213, 5.924, 10.727], [8.546, 2.223, 4.001], [6.336, 3.672, 9.229], [9.513, 4.878, 6.718], [4.522, 7.716, 0.739], [8.024, 3.561, 1.486], [6.293, 1.804, 0.771], [7.187, 9.721, 7.583], [3.565, 3.019, 4.638], [0.981, 4.613, 2.162], [6.323, 5.666, 7.506], [2.809, 1.302, 6.278], [10.125, 8.134, 10.571], [4.3, 3.331, 0.179], [0.094, 10.744, 10.34], [1.846, 8.311, 10.702], [8.34, 7.439, 8.257], [3.163, 3.2, 8.349], [10.305, 1.863, 2.193], [4.877, 10.43, 5.455], [7.287, 8.682, 0.32], [5.556, 5.872, 4.465], [0.721, 7.427, 2.725], [2.158, 9.465, 5.759], [0.288, 6.097, 9.271], [1.642, 0.413, 4.118], [10.098, 10.613, 7.629], [0.782, 3.96, 5.138], [4.808, 0.193, 2.783], [0.955, 1.971, 7.772], [10.502, 1.538, 5.346], [2.247, 9.903, 2.043], [10.701, 8.175, 7.53], [3.899, 4.824, 6.253], [7.613, 7.797, 5.672], [4.615, 0.231, 8.167], [4.689, 7.88, 6.344], [5.16, 8.287, 8.904], [5.875, 8.612, 2.901], [2.817, 5.537, 3.618], [2.956, 1.984, 2.3], [9.679, 4.679, 3.629], [8.015, 10.51, 5.222], [10.524, 10.072, 2.478], [7.788, 0.088, 2.635], [1.896, 10.427, 8.121], [5.788, 3.05, 6.801], [8.444, 2.262, 7.212], [9.864, 5.726, 0.777], [1.388, 4.747, 7.541], [8.227, 0.357, 10.008], [10.091, 6.778, 5.093], [4.61, 10.358, 0.289], [0.33, 3.26, 10.578], [6.08, 1.562, 4.526], [8.882, 4.44, 9.214]], "Y": [[1.133, 0.792, 1.336], [9.07, 9.909, 0.7], [6.534, 0.953, 6.651], [9.841, 1.499, 9.009], [6.312, 10.095, 9.773], [3.345, 4.355, 1.932]]}}, "structure_relaxed_by_dft": {"cubic_cell_side_angstrom": 10.804, "positions_angstrom": {"Hf": [[4.11, 9.128, 1.986], [6.461, 7.078, 1.369], [7.036, 2.002, 2.668], [4.345, 1.361, 0.936], [6.392, 7.721, 7.346], [2.281, 3.354, 6.291], [2.912, 1.282, 8.598], [10.05, 3.648, 1.274], [6.431, 9.859, 4.142], [0.13, 6.314, 6.926], [3.631, 9.442, 7.059], [3.722, 6.604, 4.915], [1.343, 9.073, 3.775], [3.51, 7.445, 9.794], [0.702, 9.127, 9.12], [9.564, 0.416, 3.819], [9.538, 3.366, 5.285], [0.764, 5.5, 3.797], [5.46, 3.823, 4.872], [7.943, 6.222, 4.534], [1.587, 4.573, 9.426], [0.619, 6.967, 0.765], [0.907, 0.268, 6.259], [6.29, 3.979, 0.422], [4.788, 4.443, 8.087], [9.053, 9.005, 6.502], [7.731, 4.136, 7.629], [3.6, 1.043, 4.259], [8.933, 6.333, 9.795]], "O": [[1.496, 6.661, 5.406], [7.892, 6.776, 2.707], [2.103, 5.648, 0.334], [2.489, 8.117, 8.209], [10.496, 9.705, 5.065], [3.267, 8.173, 3.684], [7.505, 4.304, 5.337], [5.505, 3.318, 2.79], [2.671, 1.188, 10.52], [3.567, 5.611, 9.13], [5.281, 5.396, 1.413], [7.194, 5.884, 10.672], [8.574, 2.268, 3.907], [6.306, 3.712, 9.197], [9.523, 4.827, 6.776], [4.509, 7.666, 0.719], [7.997, 3.522, 1.504], [6.319, 1.718, 0.751], [7.192, 9.658, 7.59], [3.547, 2.992, 4.628], [0.905, 4.163, 2.263], [6.276, 5.699, 7.44], [2.88, 1.257, 6.267], [10.046, 8.137, 10.49], [4.316, 3.257, 0.159], [0.113, 10.734, 10.303], [1.852, 8.32, 10.635], [8.301, 7.296, 8.081], [3.134, 3.247, 8.332], [10.089, 1.677, 1.931], [4.945, 10.337, 5.482], [7.284, 8.659, 0.287], [5.59, 5.838, 4.439], [0.679, 7.301, 2.73], [2.18, 9.43, 5.732], [0.257, 6.101, 9.182], [1.682, 0.375, 4.073], [10.12, 10.559, 7.567], [0.764, 3.907, 5.134], [4.879, 0.115, 2.844], [1.003, 2.021, 7.649], [10.489, 1.546, 5.277], [2.236, 9.757, 2.034], [10.688, 8.196, 7.552], [3.877, 4.825, 6.21], [7.168, 8.091, 5.421], [4.665, 0.309, 8.173], [4.552, 7.787, 6.351], [5.099, 8.35, 8.816], [5.852, 8.457, 2.887], [2.815, 5.442, 3.563], [3.0, 1.901, 2.325], [9.574, 4.94, 3.881], [8.079, 10.537, 5.254], [10.506, 9.951, 2.488], [7.744, 10.785, 2.705], [1.939, 10.436, 8.094], [5.743, 3.059, 6.82], [8.437, 2.305, 7.129], [9.9, 5.661, 0.753], [1.456, 4.845, 7.445], [8.22, 0.423, 9.915], [9.525, 7.157, 5.509], [4.591, 10.266, 0.301], [0.333, 3.202, 10.381], [6.061, 1.658, 4.581], [8.855, 4.397, 9.245]], "Y": [[1.177, 0.733, 1.381], [9.046, 9.968, 0.71], [6.57, 0.971, 6.654], [9.846, 1.515, 8.917], [6.32, 10.121, 9.734], [3.319, 4.245, 1.897]]}}, "run_times": ["melt and quench on the learned potential PET-MAD-S 1.6, 6 runs (97 to 102 atoms): 3,943 to 8,044 s each on 4 vCPUs (AMD EPYC, Intel Xeon).", "r²SCAN+rVV10 relaxation in VASP, 6 runs (97 to 102 atoms): 313 to 1,381 s each on 16 vCPUs (AMD EPYC, Intel Xeon).", "r²SCAN response to a field in VASP, 4 runs (97 to 102 atoms): 911 to 1,668 s each on 16 vCPUs (AMD EPYC).", "r²SCAN+rVV10 force constants in VASP, 4 runs (97 to 102 atoms): 541 to 764 s each on 16 vCPUs (AMD EPYC, Intel Xeon).", "r²SCAN+rVV10 elastic constants in VASP, 5 runs (97 to 102 atoms): 650 to 1,457 s each on 16 vCPUs (AMD EPYC, Intel Xeon).", "HSE06 levels in VASP, 4 runs (97 to 102 atoms): 176 to 384 s each on 16 vCPUs (AMD EPYC, Intel Xeon).", "r²SCAN optical spectrum in VASP, 4 runs (97 to 102 atoms): 570 to 704 s each on 16 vCPUs (AMD EPYC, Intel Xeon).", "r²SCAN+rVV10 elastic constants in VASP, with no result: 937 s on 16 vCPUs (AMD EPYC)."]}